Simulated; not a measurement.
{"formula": "LaYO2Te", "space_group": "I4mm", "property": "phonon spectrum", "method": {"name": "harmonic phonons by finite displacements in r²SCAN", "program": "The DFT code for the forces and phonopy 4.13 for the interpolation, with our own scripts for the force constants and sums", "known_error": "In our tests of r²SCAN on insulators without moments, the highest optical frequency at Γ, without any longitudinal shift, was typically 1.3% from the measured one (91 crystals) and the entropy at 298 K 1.2% (62), with nine in ten within about 6 and 4%, but one soft polar mode was 30% too low."}, "notes": ["The force constants are from frozen waves at 10 distinct wavevectors, on a superlattice that is at least 11 Å across.", "The LO–TO splitting is from Born charges and ε∞ found by perturbation theory with r²SCAN.", "The optical frequencies at Γ are without the shift of the longitudinal modes.", "The sums over the modes are given whether or not the crystal survives to each temperature, and leave out anharmonicity and thermal expansion.", "An instability between the calculated wavevectors could be missed, as could a weak one to a uniform strain.", "The Debye temperature is that of a Debye spectrum with the same mean frequency, and can lie far from the usual one, which rests on the sound waves.", "The dispersion's lines are in the reciprocal axes of the conventional cell, and run from Γ up to the wave that doubles the primitive cell. A point with * is interpolated, which is least sure for the lowest branches, and can make a real mode imaginary. At ζ = 0 the longitudinal modes have their shift for that direction.", "Wavevectors q are in the reciprocal axes of the conventional cell.", "The values leave out spin–orbit coupling.", "The remaining notes are on the crystal's structure and ground state.", "The gap in r²SCAN is typically 20 to 30% too narrow, by our tests."], "structure": {"cell": {"a": 4.024, "c": 12.85}, "sites": [["La", "2a", 0, 0, 0], ["Y", "2a", 0, 0, 0.3224], ["O", "4b", 0, 0.5, 0.4023], ["Te", "2a", 0, 0, 0.6629]], "relaxed_in": "r²SCAN", "starting_structure": "a calculated one from the Alexandria database"}, "values": {"has_imaginary_modes": false, "highest_frequency_cm-1": 557, "optical_frequencies_at_gamma_cm-1": [69, 69, 103, 138, 138, 223, 326, 327, 327, 423, 464, 464], "highest_longitudinal_frequency_at_gamma_cm-1": 543, "frequencies_at_zone_boundary_cm-1": {"q = (0, 0, 1)": [28, 28, 63, 63, 97, 103, 138, 138, 214, 326, 330, 330, 464, 464, 543], "q = (1/2, 0, 1/2)": [35, 82, 94, 105, 106, 111, 126, 205, 222, 341, 353, 398, 404, 476, 492], "q = (1/2, 1/2, 0)": [84, 93, 93, 124, 126, 131, 169, 232, 236, 299, 305, 307, 309, 541, 557]}, "dispersion_cm-1": {"(ζ, 0, 0)": {"ζ = 0": [0, 0, 0, 69, 96, 103, 138, 138, 223, 326, 327, 423, 462, 464, 464], "ζ = 1/4*": [44, 46, 81, 86, 99, 121, 133, 173, 210, 324, 350, 384, 448, 474, 489], "ζ = 1/2": [35, 83, 91, 104, 105, 117, 126, 203, 223, 345, 349, 398, 404, 480, 489], "ζ = 3/4*": [50, 77, 78, 80, 92, 101, 132, 189, 202, 327, 347, 426, 431, 447, 489], "ζ = 1": [28, 28, 63, 63, 97, 103, 138, 138, 214, 326, 330, 330, 464, 464, 543]}, "(ζ, ζ, 0)": {"ζ = 0": [0, 0, 0, 69, 96, 103, 138, 138, 223, 326, 327, 423, 462, 464, 464], "ζ = 1/8*": [29, 45, 63, 76, 100, 113, 143, 154, 214, 317, 330, 400, 447, 479, 488], "ζ = 1/4": [62, 80, 87, 91, 95, 130, 153, 189, 217, 307, 325, 365, 399, 511, 522], "ζ = 3/8*": [84, 91, 93, 104, 114, 134, 161, 222, 230, 301, 314, 328, 337, 533, 547], "ζ = 1/2": [84, 93, 93, 124, 126, 131, 169, 232, 236, 299, 305, 307, 309, 541, 557]}, "(0, 0, ζ)": {"ζ = 0": [0, 0, 0, 69, 69, 133, 138, 138, 223, 326, 327, 327, 464, 464, 543], "ζ = 1/4*": [10, 10, 28, 69, 69, 132, 138, 138, 222, 326, 328, 328, 464, 464, 543], "ζ = 1/2": [19, 19, 56, 66, 66, 126, 138, 138, 218, 326, 328, 328, 464, 464, 543], "ζ = 3/4*": [25, 25, 64, 64, 80, 116, 138, 138, 215, 326, 329, 329, 464, 464, 543], "ζ = 1": [28, 28, 63, 63, 97, 103, 138, 138, 214, 326, 330, 330, 464, 464, 543]}}, "density_of_states": {"bin_width_cm-1": 40, "percent_of_modes": [1, 10, 24, 10, 4, 10, 0, 5, 12, 5, 3, 4, 7, 4]}, "mean_frequency_cm-1": 235, "mean_frequency_by_element_cm-1": {"La": 137, "Y": 168, "O": 393, "Te": 83}, "debye_temperature_of_the_mean_frequency_K": 450, "widest_gap_cm-1": 63, "branch_groups": [{"branches": 9, "range_cm-1": [0, 236], "kinetic_energy_percent": {"Te": 33, "La": 32, "Y": 32}}, {"branches": 6, "range_cm-1": [299, 557], "kinetic_energy_percent": {"O": 96}}], "zero_point_energy_meV_per_atom": 43.7, "vibrational_free_energy_meV_per_atom": {"50 K": 43, "100 K": 39, "200 K": 23, "298 K": -4, "600 K": -124, "1000 K": -342}, "vibrational_entropy_J_per_K_mol_atoms": {"50 K": 3.7, "100 K": 10.4, "200 K": 21.4, "298 K": 29.7, "600 K": 45.8, "1000 K": 58.3}, "isochoric_heat_capacity_J_per_K_mol_atoms": {"50 K": 6.8, "100 K": 12.7, "200 K": 19.1, "298 K": 21.8, "600 K": 24.0, "1000 K": 24.6}, "isochoric_specific_heat_at_298_K_J_per_g_K": 0.281, "mean_on_site_force_constant_N_per_m": {"La": 193, "Y": 176, "O": 154, "Te": 58}, "rms_displacement_along_one_axis_at_298_K_Å": {"La": 0.076, "Y": 0.079, "O": 0.084, "Te": 0.106}, "rms_displacement_along_one_axis_at_0_K_Å": {"La": 0.033, "Y": 0.037, "O": 0.055, "Te": 0.042}, "rms_displacement_by_axis_at_298_K_Å": {"La": {"c": 0.081, "perpendicular to c": 0.074}, "Y": {"c": 0.081, "perpendicular to c": 0.079}, "O": {"c": 0.095, "perpendicular to c": 0.078}, "Te": {"c": 0.097, "perpendicular to c": 0.111}}}, "ground_state": {"method": "r²SCAN", "program": "dft", "energy_above_hull_meV_per_atom": 21, "magnetic_order": "none"}, "notes_on_the_results": {"notes": ["The zone's boundary is listed only where a wave doubles the cell. The softest mode there has 43% of its kinetic energy on La, 31% on Y and 16% on Te, and moves the atoms mostly perpendicular to c."]}, "run_times": {"this_property": ["r²SCAN single point, 29 runs: from 19 s (5 atoms, 256 k-points) to 65 s (10 atoms, 128 k-points) on 4 vCPUs (Intel Xeon), summing to 23 min.", "r²SCAN single point, 31 runs (20 atoms, 64 k-points): 10 to 57 s each on 16 vCPUs, summing to 17 min.", "r²SCAN DFPT permittivity and Born charges with their ground state (5 atoms, 147 k-points, further k-points of its own for the field's response): 54 s on 4 vCPUs (Intel Xeon).", "phonopy, phonon spectrum and thermal properties from given force constants (5 atoms): 5 s on 4 vCPUs (AMD EPYC).", "phonopy, phonon density of states from given force constants (5 atoms): 5 s on 4 vCPUs (AMD EPYC).", "phonopy, phonon dispersion from given force constants (5 atoms): 4 s on 4 vCPUs (AMD EPYC).", "Together these used 6.0 vCPU-hours."]}}